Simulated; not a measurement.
{"formula": "RbSrTiF6", "space_group": "Imma", "property": "relaxed structure and formation energy", "method": {"name": "r²SCAN+U (U = 1.4 eV on Ti)", "program": "dft", "known_error": "On oxides and halides with a U in our tests, it missed measured formation enthalpies by 0.03 eV per atom and volumes by 1% on average. Its competing phases and elements may have used any of our builds. Put on one zero, their energies agreed within 0.13 meV per atom in nine of ten, but about one magnetic run in fifty ended in another state."}, "notes": ["The hull is built from a list of measured and predicted phases of these elements, in the same method. Most of those were relaxed by a learned potential and then loosely by DFT, which in a few left the potential's cell as it was.", "The energies of the metals with a U, and of O₂, F₂ and Cl₂, each have a shift that is fitted to measured formation enthalpies.", "In our tests on fluorides of Cr and Co, the method favoured the metal's higher valence by about 0.2 eV per metal atom, which bears on the energy above the hull.", "A label such as F1 counts that element's sites, in the structure's order.", "The formation energy is relative to bcc Rb, fcc Sr (ferromagnetic in r²SCAN, unlike the real metal; the moments lower that metal by about 8 meV per Sr atom), Ti's fitted energy and F₂'s fitted energy.", "Our list of phases has no other structure of this formula, so none was compared.", "In our tests on five chlorides and bromides, the gap in r²SCAN with a U was up to 1.5 eV too narrow. We have tested no fluoride, whose gap may be several eV too narrow.", "r²SCAN+U can choose the wrong magnetic order, or give one to a crystal that really has none.", "A U can give moments to a compound with one d electron that really has none, as it does the metal SrVO₃, and VO₂, whose ions really pair."], "caution": "Some of these results are doubtful; see the notes after them.", "structure": {"cell": {"a": 7.525, "b": 7.932, "c": 10.287}, "sites": [["Rb", "4e", 0, 0.25, 0.5962], ["Sr", "4a", 0, 0, 0], ["Ti", "4c", 0.25, 0.25, 0.25], ["F", "4e", 0, 0.25, 0.1743], ["F", "4e", 0, 0.25, 0.8754], ["F", "16j", 0.215, 0.073, 0.3783]], "relaxed_in": "r²SCAN+U (U = 1.4 eV on Ti)", "before_relaxation": {"source": "a calculated one from the Alexandria database", "space_group": "Imma", "cell": {"a": 7.689, "b": 8.03, "c": 10.428}, "sites": [["Rb", "4e", 0, 0.25, 0.5985], ["Sr", "4a", 0, 0, 0], ["Ti", "4c", 0.25, 0.25, 0.25], ["F", "4e", 0, 0.25, 0.1845], ["F", "4e", 0, 0.25, 0.8772], ["F", "16j", 0.2191, 0.0753, 0.3795]]}}, "values": {"formation_energy_eV_per_atom": -3.732, "energy_above_hull_meV_per_atom": 47, "band_gap_eV": 2.04, "gap_is_direct": false, "least_direct_gap_eV": 2.06, "density_g_per_cm3": 3.62, "volume_Å3_per_atom": 17.06, "magnetic_order": "ferromagnetic", "kind_of_order_is_decided_in_this_method": false, "net_moment_μB_per_formula_unit": 1.0, "dimensions_of_bonding": 3, "is_polar": false, "nearest_neighbours_Å": {"Ti–F": 1.95, "Sr–F": 2.36, "Rb–F": 2.87}, "neighbours": {"Rb": "9 F (1 at 2.87, 4 at 3.04 and 4 at 3.10 Å)", "Sr": "8 F (2 at 2.36, 4 at 2.55 and 2 at 2.67 Å)", "Ti": "6 F (4 at 1.95 and 2 at 2.04 Å) [TiF₆ octahedron, angles 82 to 98°]", "F1": "2 Ti at 2.04 Å (135° apart) and 2 Sr at 2.67 Å", "F2": "2 Sr at 2.36 Å (114° apart) and 1 Rb at 2.87 Å", "F3": "1 Ti at 1.95 Å, 1 Sr at 2.55 Å and 2 Rb at 3.04 and 3.10 Å"}, "shortest_distances_of_other_pairs_Å": {"Sr–Ti": 3.75, "Ti–Ti": 3.76, "Sr–Sr": 3.97}, "lowest_mixture_of_other_formulas": [{"formula": "RbTiF4", "space_group": "P4/nmm", "share_of_atoms": 0.667, "formation_energy_eV_per_atom": -3.541, "structure_is_by_analogy": true}, {"formula": "SrF2", "space_group": "Fm-3m", "share_of_atoms": 0.333, "formation_energy_eV_per_atom": -4.254, "structure_is_from": "the Materials Project"}], "energy_above_that_mixture_meV_per_atom": 47}, "notes_on_the_results": {"notes": ["DFT reaches this structure both by itself and after a learned potential has taken the relaxation's first steps. No distortion of lower symmetry was looked for, except any that an order of spins or orbitals brings, so the crystal may be unstable against one.", "Through its 8 F, Sr shares edges with 2 Sr and 4 Ti. Through its 6 F, Ti shares edges with 4 Sr, and corners with 2 Ti (Ti–F–Ti 135°). That count leaves out Rb.", "The magnetic order is undecided, since the lowest states are too close to rank with confidence.", "Occupations of the d shells' natural orbitals, out of 1 for each spin, with U = 1.4 eV on Ti: Ti, majority 0.99, 0.21, 0.16, 0.11, 0.09 and minority 0.19, 0.15, 0.10, 0.08, 0.07.", "The electrons with a U may settle in several states, and this is the lowest that a search found in this cell.", "The band gap is indirect, from the zone-boundary point k = (0.5, 0, 0.5) to the zone-boundary point k = (0, 0, 1). Both edges of the gap belong to the majority spin. The least direct gap within one spin lies at the zone-boundary point k = (0, 0, 1). Here k is in the reciprocal axes of the conventional cell."]}, "run_times": {"relaxation_and_ground_state": ["The learned potential PET-MAD, first guess at the structure, which DFT may not use (18 atoms): 19 s on 4 vCPUs (Intel Xeon).", "r²SCAN+U single point, 12 runs (18 atoms): from 12 s (3×3×3 k-mesh, light settings) to 36 s (48 k-points, spin-polarised, light settings) on 4 vCPUs (Intel Xeon), summing to 5.5 min.", "r²SCAN+U single point, 9 runs (spin-polarised): from 17 s (18 atoms, 128 k-points) to 43 s (72 atoms, 12 k-points, light settings) on 16 vCPUs (Intel Xeon), summing to 3.8 min.", "r²SCAN+U search for the lowest filling of the orbitals, 3 runs (18 atoms, 2×2×2 k-mesh, spin-polarised, light settings): 21 s to 4.2 min each on 4 vCPUs (Intel Xeon), summing to 6.5 min.", "r²SCAN+U relaxation, 2 runs (18 atoms, spin-polarised): 13 s (3×3×3 k-mesh, 4 steps) and 29 s (45 k-points, 6 steps) on 16 vCPUs (Intel Xeon).", "r²SCAN+U single point with band energies, 2 runs (18 atoms, 128 k-points, spin-polarised): 29 s (bands at 19 k-points) and 40 s (bands at 54 k-points) on 16 vCPUs (Intel Xeon).", "Together these used 2.3 vCPU-hours."]}}